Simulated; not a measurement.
{"material": "amorphous SiO₂/largely crystalline HfO₂ with an oxide layer of 75% Ac and 25% Ce", "family": "dipole layers between amorphous silica and largely crystalline hafnia", "design": {"dopant": "Ac", "codopant": "Ce", "share": 25}, "added_cations_1e14_per_cm2": {"Ac": 5.44, "Ce": 1.81}, "method": "Learned potentials made this structure. NEP89 quenched the two films, and PET-MAD relaxed them, and then, with every mass set to 25 u, melted the middle of the stack at 5000 K, held it at 3200 K for 4.5 ps, cooled it to 1400 K in 9 ps and then to 100 K, and relaxed it. r²SCAN at 500 eV (PAW, Γ point, dipole correction) then relaxed it for up to 12 steps, towards 0.12 eV/Å. Atoms tagged 0 stayed where the potentials put them, and those tagged 2 moved as one body. The undoped stacks' and crystalline oxides' values were calculated beforehand in the DFT code, with the same PAW files. A threshold shift is the vacuum step of a blank, which is the same stack with a layer of HfO₂, less this stack's.", "check_against_measurements": "This method missed its check: for six elements, differences between mean shifts were 0.32 V off, where 0.25 was allowed and predicting no change gives 0.44. That supports a large change's direction, and not its size. The other quantities are unchecked. No measured shift was compared for Ac. No measured shift was compared for Ce.", "limits": "There is no silicon channel, gate metal or fixed charge, and the layer was put at the interface by hand. The potentials have no explicit long-range electrostatics. PET-MAD's energies favour large dipoles more than r²SCAN's do, so it probably exaggerates differences between layers. The slab's free faces can set its gap. The melt's height is fixed by an assumed volume for each oxide, which the added thickness mostly repeats.", "note": "This is one small glass. Its step scatters from glass to glass by 0.6 to 1.2 V, depending on the layer, so only the mean of many is a prediction. A state's shares are as the DFT code divides it among the atoms, and another division would give other shares.", "zero_of_the_shifts": "The blank only adds HfO₂ to HfO₂, which should shift nothing, yet its vacuum step lies 0.26 ± 0.05 V from that of the stack with no layer, for an unknown cause. So the zero of these shifts is unsure by about that much, and those from the blank were mostly more negative than the measured ones.", "threshold_shift_of_all_cells_V": {"mean": -0.518, "standard_error": 0.067, "cells": 126, "mean_from_the_stack_with_no_layer": -0.249}, "r2SCAN": {"vacuum_step_hafnia_less_silica_eV": -0.404, "slab_gap_eV": 1.748, "highest_filled_state_shares": {"O": 0.95, "Si": 0.0, "Hf": 0.05, "Ce": 0.0, "Ac": 0.0}, "lowest_empty_state_shares": {"O": 0.03, "Si": 0.0, "Hf": 0.0, "Ce": 0.96, "Ac": 0.0}, "threshold_shift_V": -0.48, "largest_force_left_eV_per_angstrom": 0.04, "dopants": {"Ac": {"effective_coordination_number": 5.97, "oxygen_bond_angstrom": 2.544, "share_of_its_oxygens_on_Si": 0.41, "share_of_its_oxygens_on_Hf": 0.44}, "Ce": {"effective_coordination_number": 5.65, "oxygen_bond_angstrom": 2.242, "share_of_its_oxygens_on_Si": 0.3, "share_of_its_oxygens_on_Hf": 0.4}}, "Si_O_Si_bridges": 44, "oxygens_on_one_Si": 8, "O_O_bonds": 0}, "structure_from_the_learned_potentials": {"cell_angstrom": [10.5, 10.5, 30.0], "elements": "O Si O O O O Si O O O Si O O Si O O Si Si Si O O Si O O O Si Si O Si O O O Si O O Si Si O O Si O Si O Si O O O O Si Si O O Si O O Si O O Si O O O O O O O Si O O O Si O O O Hf O O O O O Hf O O Hf O O Hf O O O Hf O O O Hf O O O Hf O Hf O O O O O O O O O O O Hf O O Hf Hf Hf O O Hf O O Hf Hf Hf Hf Hf Hf Hf O O O Hf Hf Hf O O O O O O Hf O O Ce O O O Ac Ce O O O Ac Ac O Ac Ac O O Ac O O O", "tags": "010010001011001101110100101100110100100110001000000100100001011101101111112212221112112212212112212111222112122222112122222121222111111121111212111111111111111111111", "positions_angstrom": [[7.891, 5.193, 6.612], [9.238, 2.093, 10.96], [6.822, 0.282, 8.341], [1.609, 0.13, 8.292], [2.194, 1.068, 10.469], [0.536, 1.276, 6.17], [8.693, 3.921, 7.276], [8.406, 7.182, 8.313], [6.672, 9.395, 13.074], [0.491, 7.145, 8.205], [8.756, 4.81, 10.342], [7.878, 1.791, 10.132], [2.058, 3.404, 5.662], [9.74, 7.282, 9.252], [9.709, 6.092, 10.326], [6.867, 8.879, 10.364], [4.563, 2.6, 8.55], [2.318, 7.541, 11.882], [3.186, 4.692, 11.716], [7.267, 5.133, 10.848], [5.439, 8.671, 8.045], [9.99, 8.361, 11.832], [3.94, 5.146, 5.523], [1.858, 6.798, 5.932], [5.127, 6.276, 9.832], [4.308, 0.776, 6.222], [5.823, 5.74, 11.19], [0.717, 7.314, 12.071], [6.03, 9.64, 9.195], [7.02, 7.79, 6.139], [6.759, 4.699, 16.578], [3.404, 8.544, 20.114], [7.302, 1.797, 8.608], [9.929, 8.615, 10.19], [4.41, 7.724, 5.777], [0.564, 7.515, 6.609], [4.598, 1.659, 13.878], [9.622, 7.086, 5.981], [4.414, 2.258, 5.473], [3.837, 1.057, 10.739], [6.885, 10.342, 16.099], [1.221, 1.483, 9.094], [6.127, 2.892, 8.648], [3.434, 6.524, 6.259], [2.855, 5.019, 10.14], [3.928, 3.719, 7.596], [5.436, 10.142, 5.864], [4.317, 1.161, 7.813], [8.194, 6.815, 6.732], [3.628, 3.622, 6.007], [8.135, 2.38, 7.324], [2.78, 8.835, 12.699], [0.884, 2.815, 6.591], [3.536, 6.479, 7.869], [10.328, 1.621, 9.841], [1.424, 10.497, 6.67], [8.848, 4.271, 8.836], [2.868, 0.084, 5.934], [5.616, 8.594, 6.428], [9.4, 3.676, 11.274], [0.703, 9.109, 6.351], [4.84, 4.638, 11.867], [4.001, 1.234, 12.35], [4.805, 10.405, 10.105], [10.112, 3.799, 6.502], [4.117, 2.513, 10.076], [3.541, 6.357, 9.467], [1.507, 2.741, 8.107], [2.829, 7.57, 10.312], [8.511, 7.756, 12.168], [7.012, 8.338, 11.919], [2.896, 6.135, 12.548], [10.199, 0.654, 20.82], [9.928, 3.161, 20.364], [10.178, 0.563, 22.998], [8.431, 9.947, 22.711], [6.841, 8.362, 19.52], [6.679, 9.625, 24.522], [8.43, 7.223, 22.519], [8.426, 1.974, 22.511], [8.585, 5.579, 16.78], [3.793, 0.554, 14.758], [8.366, 2.182, 15.655], [4.928, 8.478, 24.1], [10.189, 5.985, 20.894], [8.706, 0.89, 18.566], [1.427, 8.479, 24.103], [1.427, 4.701, 22.713], [8.85, 6.115, 18.712], [4.928, 9.948, 22.708], [8.427, 3.225, 24.097], [10.275, 9.497, 12.934], [8.429, 4.698, 22.711], [4.825, 6.276, 18.801], [8.389, 7.171, 20.399], [3.179, 1.932, 24.467], [3.183, 7.184, 24.476], [3.098, 0.992, 20.741], [6.678, 5.812, 23.002], [2.388, 8.808, 15.836], [8.285, 1.89, 20.27], [4.25, 3.554, 20.099], [4.926, 4.7, 22.712], [6.675, 7.184, 24.47], [6.677, 1.933, 24.465], [1.035, 0.881, 18.527], [1.233, 8.73, 18.682], [4.924, 7.225, 22.516], [1.661, 3.526, 19.161], [4.926, 1.974, 22.511], [10.174, 1.931, 24.47], [1.427, 9.949, 22.71], [3.178, 0.563, 22.996], [1.425, 7.227, 22.521], [1.505, 6.071, 18.897], [10.447, 4.75, 19.285], [8.429, 8.477, 24.102], [1.552, 7.522, 20.316], [3.177, 9.625, 24.523], [1.424, 1.976, 22.513], [4.926, 3.225, 24.097], [10.18, 9.624, 24.526], [10.175, 7.182, 24.479], [10.119, 9.903, 19.054], [10.177, 5.815, 23.005], [1.311, 1.9, 20.332], [1.426, 3.227, 24.099], [6.68, 0.562, 22.995], [3.177, 5.815, 23.004], [5.043, 7.384, 20.416], [10.021, 6.136, 15.607], [6.793, 2.797, 19.357], [6.71, 0.729, 20.926], [7.099, 8.933, 17.465], [3.288, 4.86, 19.086], [5.048, 1.8, 20.266], [6.677, 4.373, 24.525], [3.868, 4.608, 17.146], [5.104, 8.351, 17.1], [9.973, 8.479, 20.467], [4.359, 6.402, 15.152], [10.177, 4.372, 24.527], [5.33, 6.188, 16.809], [3.176, 4.373, 24.527], [1.159, 2.658, 15.186], [10.271, 1.989, 16.636], [9.419, 1.418, 12.395], [2.365, 3.591, 12.516], [7.273, 7.187, 16.508], [3.214, 9.804, 17.919], [8.054, 0.537, 14.179], [6.695, 6.166, 20.937], [9.161, 8.928, 17.529], [10.236, 0.308, 15.208], [6.226, 2.347, 16.902], [4.462, 8.72, 14.448], [4.306, 3.077, 14.568], [2.617, 4.613, 14.922], [1.342, 1.043, 13.26], [3.21, 6.11, 20.857], [9.698, 3.997, 17.528], [0.206, 8.398, 15.46], [6.206, 1.534, 13.89], [4.874, 0.996, 18.434], [5.996, 7.062, 12.15]]}, "structure_after_r2SCAN": {"cell_angstrom": [10.5, 10.5, 30.0], "elements": "O Si O O O O Si O O O Si O O Si O O Si Si Si O O Si O O O Si Si O Si O O O Si O O Si Si O O Si O Si O Si O O O O Si Si O O Si O O Si O O Si O O O O O O O Si O O O Si O O O Hf O O O O O Hf O O Hf O O Hf O O O Hf O O O Hf O O O Hf O Hf O O O O O O O O O O O Hf O O Hf Hf Hf O O Hf O O Hf Hf Hf Hf Hf Hf Hf O O O Hf Hf Hf O O O O O O Hf O O Ce O O O Ac Ce O O O Ac Ac O Ac Ac O O Ac O O O", "tags": "010010001011001101110100101100110100100110001000000100100001011101101111112212221112112212212112212111222112122222112122222121222111111121111212111111111111111111111", "positions_angstrom": [[7.891, 5.193, 6.612], [9.265, 2.077, 10.921], [6.822, 0.282, 8.341], [1.609, 0.13, 8.292], [2.174, 1.071, 10.455], [0.536, 1.276, 6.17], [8.693, 3.921, 7.276], [8.406, 7.182, 8.313], [6.738, 9.37, 12.956], [0.491, 7.145, 8.205], [8.774, 4.801, 10.343], [7.872, 1.787, 10.134], [2.058, 3.404, 5.662], [9.74, 7.282, 9.252], [9.749, 6.068, 10.297], [6.904, 8.849, 10.3], [4.563, 2.6, 8.55], [2.301, 7.62, 11.742], [3.214, 4.784, 11.72], [7.283, 5.139, 10.819], [5.439, 8.671, 8.045], [9.95, 8.272, 11.799], [3.94, 5.146, 5.523], [1.858, 6.798, 5.932], [5.131, 6.274, 9.8], [4.308, 0.776, 6.222], [5.831, 5.722, 11.149], [0.73, 7.291, 11.998], [6.03, 9.64, 9.195], [7.02, 7.79, 6.139], [6.938, 4.511, 16.206], [3.599, 8.314, 19.756], [7.302, 1.797, 8.608], [9.908, 8.617, 10.176], [4.41, 7.724, 5.777], [0.564, 7.515, 6.609], [4.719, 1.512, 13.782], [9.622, 7.086, 5.981], [4.414, 2.258, 5.473], [3.818, 1.024, 10.713], [7.146, 10.173, 15.847], [1.221, 1.483, 9.094], [6.127, 2.892, 8.648], [3.434, 6.524, 6.259], [2.858, 5.041, 10.133], [3.928, 3.719, 7.596], [5.436, 10.142, 5.864], [4.317, 1.161, 7.813], [8.194, 6.815, 6.732], [3.628, 3.622, 6.007], [8.135, 2.38, 7.324], [2.705, 8.991, 12.458], [0.884, 2.815, 6.591], [3.536, 6.479, 7.869], [10.289, 1.638, 9.733], [1.424, 10.497, 6.67], [8.848, 4.271, 8.836], [2.868, 0.084, 5.934], [5.616, 8.594, 6.428], [9.397, 3.656, 11.27], [0.703, 9.109, 6.351], [4.859, 4.636, 11.833], [3.99, 1.144, 12.317], [4.802, 10.374, 10.092], [10.112, 3.799, 6.502], [4.116, 2.485, 10.07], [3.544, 6.362, 9.449], [1.507, 2.741, 8.107], [2.796, 7.617, 10.178], [8.492, 7.6, 12.067], [7.042, 8.286, 11.836], [3.01, 6.304, 12.446], [10.455, 0.457, 20.525], [10.169, 2.962, 20.034], [10.418, 0.347, 22.661], [8.67, 9.731, 22.374], [7.004, 8.172, 19.25], [6.918, 9.409, 24.186], [8.669, 7.007, 22.182], [8.666, 1.757, 22.174], [8.75, 5.325, 16.473], [4.153, 0.344, 14.757], [8.481, 2.079, 15.419], [5.167, 8.261, 23.763], [10.43, 5.788, 20.56], [8.988, 0.757, 18.29], [1.667, 8.263, 23.766], [1.666, 4.484, 22.376], [9.07, 5.894, 18.395], [5.167, 9.732, 22.371], [8.667, 3.008, 23.76], [10.134, 9.381, 12.93], [8.668, 4.482, 22.374], [5.057, 6.055, 18.508], [8.609, 6.974, 20.055], [3.419, 1.716, 24.13], [3.422, 6.967, 24.139], [3.326, 0.747, 20.419], [6.918, 5.596, 22.665], [2.438, 8.698, 15.48], [8.49, 1.744, 19.963], [4.403, 3.292, 19.856], [5.165, 4.484, 22.375], [6.914, 6.968, 24.134], [6.916, 1.716, 24.128], [1.258, 0.661, 18.24], [1.378, 8.49, 18.33], [5.164, 7.008, 22.179], [1.887, 3.319, 18.844], [5.165, 1.757, 22.174], [10.414, 1.715, 24.133], [1.667, 9.732, 22.374], [3.417, 0.347, 22.659], [1.664, 7.01, 22.184], [1.757, 5.852, 18.548], [10.686, 4.556, 18.967], [8.669, 8.26, 23.765], [1.779, 7.303, 19.976], [3.416, 9.409, 24.186], [1.664, 1.76, 22.176], [5.166, 3.008, 23.76], [10.419, 9.407, 24.19], [10.415, 6.965, 24.142], [10.332, 9.691, 18.823], [10.417, 5.598, 22.668], [1.564, 1.698, 20.016], [1.666, 3.01, 23.762], [6.919, 0.345, 22.658], [3.416, 5.598, 22.667], [5.268, 7.199, 20.09], [10.205, 5.86, 15.306], [6.979, 2.637, 19.111], [6.966, 0.505, 20.595], [7.196, 8.745, 17.202], [3.533, 4.63, 18.83], [5.294, 1.566, 19.946], [6.916, 4.156, 24.188], [4.164, 4.308, 16.929], [5.259, 8.147, 16.764], [10.195, 8.275, 20.221], [4.423, 6.162, 14.962], [10.417, 4.156, 24.19], [5.526, 5.969, 16.523], [3.415, 4.156, 24.19], [1.334, 2.326, 15.143], [10.328, 1.759, 16.533], [9.537, 1.333, 12.297], [2.38, 3.723, 12.529], [7.489, 6.994, 16.272], [3.36, 9.68, 17.568], [8.175, 0.435, 14.02], [6.933, 5.964, 20.606], [9.243, 8.718, 17.419], [10.245, 0.112, 15.137], [6.155, 2.236, 16.476], [4.502, 8.456, 14.165], [4.33, 2.895, 14.481], [2.577, 4.439, 14.915], [1.426, 0.748, 13.261], [3.427, 5.894, 20.544], [9.943, 3.823, 17.222], [0.222, 8.177, 15.407], [6.331, 1.531, 13.692], [5.133, 0.744, 18.139], [5.982, 7.058, 12.093]]}, "run_times": ["melt and quench of 2 cells with the learned potential PET-MAD, 64 runs (165 atoms): 2,107 to 7,137 s each on 4 vCPUs (AMD EPYC, Intel Xeon).", "r²SCAN relaxation, 128 runs (165 atoms): 450 to 18,720 s each on 16 vCPUs (AMD EPYC, Intel Xeon).", "HSE06 single point, 4 runs (165 atoms): 809 to 3,202 s each on 16 vCPUs (AMD EPYC, Intel Xeon)."]}